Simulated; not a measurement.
{"formula": "Mn3Al5", "space_group": "Cmmm", "property": "orbital make-up of the electronic states", "method": {"name": "r²SCAN, with Löwdin's projections of the states", "program": "our DFT code", "known_error": "In our tests on 61 crystals, our DFT code and VASP agreed within 0.05 eV on a centre and 1 point on a share nine times in ten, but another choice of orbitals often changes a share by 10 to 60% of itself, and typically moves a centre by 0.1 eV, or by 0.3 for an early metal's d and 0.7 for a metal's p."}, "notes": ["Our DFT code projects the states on free atoms' orbitals, made orthogonal by Löwdin's method, and our own script averages over energy, so counts and shares are approximate.", "A shell's centre is the mean energy of the middle 80% of its filled states, over all its element's atoms, and its marks are the means around their 10% and 90% points. Its count includes its share of the bonds, so a formally empty shell has one too.", "Energies are from the Fermi level, and states are counted down to −12 eV, or −17 for Al 3p. A shell may have gaps between its marks, so its centre is a mean and needn't be a level. Weight in a distant band can pull a mark far out, and the centre too.", "Densities of states are of both spins, and are converged to about 5%, except beside narrow peaks and in dips. Those at the Fermi level are averaged over about 0.1 eV, so beside a steep edge they take in its tail.", "The rest of the states lies in shells that aren't named, such as most elements' outer s, or in no orbital, as between the atoms. Most metals' empty p shells aren't projected on, so their neighbours' counts and shares take in part of that weight.", "The remaining notes are on the crystal's structure and ground state.", "r²SCAN can give a metal moments that are too large, or that the real one lacks, and can choose the wrong order.", "r²SCAN's large moments on Mn made several metals' volumes over 5% too large in our tests."], "caution": "The crystal's structure or ground state is in some doubt; see the notes after the results.", "values": {"filled_shells": {"Mn 3d": {"electrons_per_atom": 5.9, "centre_eV": -2.43, "lower_mark_eV": -4.2, "upper_mark_eV": -0.7}, "Al 3p": {"electrons_per_atom": 2.4, "centre_eV": -4.08, "lower_mark_eV": -8.2, "upper_mark_eV": -1.0}}, "states_at_the_fermi_level_per_eV_per_atom": 0.36, "mean_states_per_eV_per_atom_in_ranges_from_the_fermi_level": {"−1.5 to 0 eV": 0.56, "−0.3 to 0 eV": 0.46, "0 to 0.3 eV": 0.26, "0 to 1.5 eV": 0.47}, "shares_at_the_fermi_level_percent": {"Mn 3d": 59, "Al 3p": 25, "the rest": 16}, "states_at_the_fermi_level_per_eV_per_atom_of_its_element": {"Mn 3d": 0.57, "Al 3p": 0.14}}, "structure": {"cell": {"a": 7.626, "b": 7.74, "c": 3.835}, "sites": [["Mn", "2a", 0, 0, 0], ["Mn", "4j", 0, 0.2614, 0.5], ["Al", "2b", 0.5, 0, 0], ["Al", "4e", 0.25, 0.25, 0], ["Al", "4h", 0.2326, 0, 0.5]], "relaxed_in": "r²SCAN", "starting_structure": "a calculated one from the Alexandria database"}, "ground_state": {"method": "r²SCAN", "program": "our DFT code", "energy_above_hull_meV_per_atom": 8, "magnetic_order": "antiferromagnetic"}, "notes_on_the_results": {"notes": ["Within 1.5 eV of the Fermi level the density of states, per eV and atom and averaged over about 0.1 eV, is highest (0.71) at the upper end of that range. Within 1.5 eV of the Fermi level it is lowest (0.22) at +0.25 eV.", "The remaining notes are on the crystal's structure and ground state.", "The crystal lies 8 meV per atom above another structure of this formula, one from Alexandria in space group I4/mmm."]}, "run_times": {"this_property": ["Our DFT code, r²SCAN single point with density of states (16 atoms, 225 k-points, 1,377-point k-mesh for the density of states, spin-polarised): 29 s on 16 vCPUs (AMD EPYC)."]}}